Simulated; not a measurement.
{"material": "amorphous SiO₂/largely crystalline HfO₂ with an oxide layer of 75% Ba and 25% B", "family": "dipole layers between amorphous silica and largely crystalline hafnia", "design": {"dopant": "B", "codopant": "Ba", "share": 75}, "added_cations_1e14_per_cm2": {"B": 1.81, "Ba": 5.44}, "method": "Learned potentials made this structure. NEP89 quenched the two films, and PET-MAD relaxed them, and then, with every mass set to 25 u, melted the middle of the stack at 5000 K, held it at 3200 K for 4.5 ps, cooled it to 1400 K in 9 ps and then to 100 K, and relaxed it. r²SCAN at 500 eV (PAW, Γ point, dipole correction) then relaxed it for up to 12 steps, towards 0.12 eV/Å. Atoms tagged 0 stayed where the potentials put them, and those tagged 2 moved as one body. The undoped stacks' and crystalline oxides' values were calculated beforehand in the DFT code, with the same PAW files. A threshold shift is the vacuum step of a blank, which is the same stack with a layer of HfO₂, less this stack's.", "check_against_measurements": "This method missed its check: for six elements, differences between mean shifts were 0.32 V off, where 0.25 was allowed and predicting no change gives 0.44. That supports a large change's direction, and not its size. The other quantities are unchecked. No measured shift was compared for B. No measured shift was compared for Ba.", "limits": "There is no silicon channel, gate metal or fixed charge, and the layer was put at the interface by hand. The potentials have no explicit long-range electrostatics. PET-MAD's energies favour large dipoles more than r²SCAN's do, so it probably exaggerates differences between layers. The slab's free faces can set its gap. The melt's height is fixed by an assumed volume for each oxide, which the added thickness mostly repeats.", "note": "This is one small glass. Its step scatters from glass to glass by 0.6 to 1.2 V, depending on the layer, so only the mean of many is a prediction. A state's shares are as the DFT code divides it among the atoms, and another division would give other shares.", "zero_of_the_shifts": "The blank only adds HfO₂ to HfO₂, which should shift nothing, yet its vacuum step lies 0.26 ± 0.05 V from that of the stack with no layer, for an unknown cause. So the zero of these shifts is unsure by about that much, and those from the blank were mostly more negative than the measured ones.", "threshold_shift_of_all_cells_V": {"mean": -1.201, "standard_error": 0.093, "cells": 127, "mean_from_the_stack_with_no_layer": -0.94}, "r2SCAN": {"vacuum_step_hafnia_less_silica_eV": -0.002, "slab_gap_eV": 4.022, "highest_filled_state_shares": {"O": 0.95, "Si": 0.0, "Hf": 0.05, "Ba": 0.0, "B": 0.0}, "lowest_empty_state_shares": {"O": 0.68, "Si": 0.19, "Hf": 0.01, "Ba": 0.12, "B": 0.0}, "threshold_shift_V": -1.274, "largest_force_left_eV_per_angstrom": 0.076, "dopants": {"B": {"effective_coordination_number": 2.97, "oxygen_bond_angstrom": 1.375, "share_of_its_oxygens_on_Si": 0.33, "share_of_its_oxygens_on_Hf": 0.5}, "Ba": {"effective_coordination_number": 5.56, "oxygen_bond_angstrom": 2.711, "share_of_its_oxygens_on_Si": 0.52, "share_of_its_oxygens_on_Hf": 0.56}}, "Si_O_Si_bridges": 43, "oxygens_on_one_Si": 10, "O_O_bonds": 0}, "structure_from_the_learned_potentials": {"cell_angstrom": [10.5, 10.5, 30.0], "elements": "O O O O O O Si O Si Si Si O O O O O Si Si Si O O O O O O Si Si Si O O O Si O O O O Si O O O O Si O O O O Si Si O O Si Si O O Si O O O O O Si Si Si Si O O O Si O O O Si O O Hf O O Hf Hf Hf O O O Hf O O O O Hf O O O Hf O O Hf O O O O Hf O Hf O O Hf O O O O O O Hf Hf Hf O Hf Hf O O O Hf Hf O Hf O O O Hf O Hf O O O O O O O O Hf Hf O O Hf Ba O B O O O O Ba Ba Ba Ba B O O O Ba O", "tags": "01000110010010111010110110011101111010000110111101110000110000011010101022221112112112212212212122211122122221112211111112221112121121212122221111111111111111111", "positions_angstrom": [[2.609, 7.785, 8.491], [7.875, 6.904, 9.916], [5.663, 5.964, 8.708], [4.306, 8.141, 6.543], [8.296, 1.01, 6.379], [7.942, 8.016, 12.238], [9.65, 1.145, 12.55], [8.242, 5.737, 7.703], [5.286, 4.387, 8.642], [8.586, 3.693, 11.414], [10.488, 8.053, 6.657], [6.395, 3.799, 7.632], [0.082, 8.331, 16.042], [2.153, 3.563, 5.923], [5.115, 3.84, 10.135], [1.22, 9.734, 9.745], [0.686, 6.844, 15.798], [8.825, 5.439, 6.217], [1.278, 8.143, 9.33], [3.838, 4.085, 7.98], [5.866, 6.587, 11.614], [0.242, 5.824, 16.985], [0.274, 1.742, 6.213], [5.096, 1.241, 10.485], [5.151, 5.672, 13.943], [6.728, 1.001, 6.71], [0.624, 3.317, 6.457], [4.625, 6.508, 12.7], [1.561, 4.189, 14.466], [9.91, 0.699, 11.009], [6.477, 1.127, 8.338], [5.844, 0.176, 9.514], [0.036, 6.089, 14.46], [6.86, 9.886, 10.583], [5.24, 2.71, 12.609], [6.797, 8.0, 7.727], [0.718, 3.52, 9.592], [1.538, 8.068, 6.139], [9.853, 0.628, 8.407], [2.889, 5.972, 6.468], [6.051, 10.086, 6.286], [1.853, 5.788, 11.279], [4.21, 8.03, 13.135], [4.785, 4.361, 5.563], [6.154, 9.712, 13.224], [1.241, 1.967, 9.823], [4.866, 9.178, 14.102], [0.324, 0.596, 9.703], [9.567, 6.902, 5.919], [9.764, 3.764, 10.303], [7.334, 9.57, 12.137], [7.451, 6.654, 11.429], [9.976, 4.324, 5.887], [4.895, 9.647, 8.607], [7.15, 6.618, 8.52], [6.222, 2.207, 5.726], [0.364, 1.072, 13.536], [1.794, 4.563, 10.195], [7.487, 4.775, 5.454], [0.604, 3.731, 8.011], [3.409, 4.463, 6.446], [5.507, 8.925, 7.289], [6.265, 3.812, 6.012], [5.691, 2.675, 11.098], [3.348, 5.936, 11.85], [0.049, 7.833, 8.309], [9.073, 2.734, 12.657], [2.859, 7.511, 6.907], [8.159, 5.231, 11.934], [9.984, 9.557, 6.308], [8.35, 0.162, 12.822], [9.77, 0.587, 6.8], [8.829, 3.645, 22.532], [1.836, 8.896, 22.539], [7.08, 10.309, 23.018], [3.58, 1.25, 24.546], [0.027, 2.518, 20.455], [6.897, 0.952, 18.152], [1.945, 3.138, 20.165], [5.331, 2.397, 24.12], [8.59, 10.364, 18.898], [1.613, 2.09, 18.365], [3.585, 8.941, 24.497], [9.31, 9.524, 17.149], [7.088, 4.658, 20.961], [1.832, 6.174, 22.73], [7.082, 6.5, 24.542], [10.266, 5.174, 20.796], [7.081, 5.059, 23.016], [1.832, 3.646, 22.535], [0.063, 9.671, 20.89], [5.334, 3.643, 22.533], [3.581, 10.309, 23.021], [4.172, 7.226, 17.797], [8.831, 8.894, 22.536], [7.051, 4.215, 17.638], [0.083, 6.5, 24.544], [5.33, 0.922, 22.732], [7.082, 1.251, 24.542], [0.399, 0.469, 17.126], [0.037, 6.065, 18.977], [5.086, 4.7, 18.748], [8.83, 2.397, 24.117], [3.583, 3.692, 24.491], [5.53, 9.984, 18.394], [1.834, 7.645, 24.122], [1.832, 0.924, 22.731], [0.081, 1.252, 24.544], [3.583, 6.498, 24.542], [6.056, 2.456, 17.088], [1.638, 7.296, 19.374], [1.869, 4.774, 18.954], [0.081, 10.31, 23.02], [3.582, 5.059, 23.016], [8.693, 8.996, 20.332], [7.833, 8.356, 16.571], [5.303, 3.597, 20.408], [3.454, 6.143, 19.336], [6.746, 7.929, 19.464], [3.67, 4.859, 20.93], [3.897, 10.447, 14.309], [5.332, 7.646, 24.118], [1.832, 2.396, 24.12], [0.081, 8.942, 24.495], [5.315, 9.127, 20.381], [3.6, 10.162, 20.923], [7.996, 3.928, 15.924], [8.831, 0.921, 22.73], [1.975, 9.029, 20.414], [5.33, 8.894, 22.533], [6.099, 7.9, 17.465], [5.285, 8.571, 15.552], [5.332, 6.171, 22.727], [8.892, 4.558, 18.592], [7.079, 8.942, 24.492], [3.78, 2.346, 20.221], [7.082, 3.693, 24.494], [7.152, 2.573, 19.446], [0.078, 3.693, 24.491], [0.081, 5.061, 23.017], [8.832, 7.646, 24.121], [8.832, 6.173, 22.73], [9.54, 7.852, 18.882], [8.879, 3.613, 20.431], [7.812, 6.319, 14.786], [0.864, 5.297, 12.446], [0.882, 5.148, 13.822], [8.078, 0.6, 16.554], [7.309, 2.874, 10.851], [1.848, 10.225, 18.816], [3.846, 7.703, 20.505], [10.44, 3.054, 16.338], [6.774, 1.911, 14.616], [3.831, 5.113, 15.977], [2.771, 9.283, 16.491], [1.254, 0.795, 18.167], [6.481, 5.989, 16.912], [2.257, 6.972, 15.593], [7.026, 10.117, 20.942], [2.747, 1.754, 12.878], [1.277, 7.178, 10.632]]}, "structure_after_r2SCAN": {"cell_angstrom": [10.5, 10.5, 30.0], "elements": "O O O O O O Si O Si Si Si O O O O O Si Si Si O O O O O O Si Si Si O O O Si O O O O Si O O O O Si O O O O Si Si O O Si Si O O Si O O O O O Si Si Si Si O O O Si O O O Si O O Hf O O Hf Hf Hf O O O Hf O O O O Hf O O O Hf O O Hf O O O O Hf O Hf O O Hf O O O O O O Hf Hf Hf O Hf Hf O O O Hf Hf O Hf O O O Hf O Hf O O O O O O O O Hf Hf O O Hf Ba O B O O O O Ba Ba Ba Ba B O O O Ba O", "tags": "01000110010010111010110110011101111010000110111101110000110000011010101022221112112112212212212122211122122221112211111112221112121121212122221111111111111111111", "positions_angstrom": [[2.609, 7.785, 8.491], [7.842, 6.878, 9.933], [5.663, 5.964, 8.708], [4.306, 8.141, 6.543], [8.296, 1.01, 6.379], [7.816, 7.974, 12.251], [9.503, 1.048, 12.575], [8.242, 5.737, 7.703], [5.286, 4.387, 8.642], [8.482, 3.621, 11.415], [10.488, 8.053, 6.657], [6.395, 3.799, 7.632], [-0.512, 8.139, 15.873], [2.153, 3.563, 5.923], [5.106, 3.855, 10.127], [1.196, 9.719, 9.756], [0.176, 6.679, 15.7], [8.825, 5.439, 6.217], [1.273, 8.132, 9.337], [3.838, 4.085, 7.98], [5.778, 6.538, 11.589], [-0.338, 5.708, 16.892], [0.274, 1.742, 6.213], [4.996, 1.241, 10.423], [4.954, 5.646, 13.903], [6.728, 1.001, 6.71], [0.624, 3.317, 6.457], [4.492, 6.456, 12.624], [1.282, 4.007, 14.375], [9.819, 0.586, 11.036], [6.477, 1.127, 8.338], [5.808, 0.184, 9.513], [-0.37, 5.8, 14.381], [6.756, 9.863, 10.603], [4.976, 2.701, 12.564], [6.797, 8.0, 7.727], [0.602, 3.483, 9.593], [1.538, 8.068, 6.139], [9.853, 0.628, 8.407], [2.889, 5.972, 6.468], [6.051, 10.086, 6.286], [1.75, 5.747, 11.265], [3.994, 7.973, 12.973], [4.785, 4.361, 5.563], [5.961, 9.602, 13.229], [1.138, 1.943, 9.884], [4.568, 9.115, 14.002], [0.258, 0.552, 9.745], [9.567, 6.902, 5.919], [9.616, 3.69, 10.243], [7.168, 9.508, 12.165], [7.367, 6.604, 11.435], [9.976, 4.324, 5.887], [4.895, 9.647, 8.607], [7.15, 6.618, 8.52], [6.222, 2.207, 5.726], [0.178, 0.917, 13.598], [1.662, 4.526, 10.193], [7.487, 4.775, 5.454], [0.604, 3.731, 8.011], [3.409, 4.463, 6.446], [5.507, 8.925, 7.289], [6.265, 3.812, 6.012], [5.554, 2.65, 11.101], [3.266, 5.812, 11.766], [0.049, 7.833, 8.309], [9.047, 2.675, 12.627], [2.859, 7.511, 6.907], [8.048, 5.157, 11.903], [9.984, 9.557, 6.308], [8.153, 0.137, 12.822], [9.77, 0.587, 6.8], [8.198, 3.566, 22.422], [1.205, 8.816, 22.429], [6.448, 10.23, 22.907], [2.948, 1.17, 24.436], [-0.608, 2.4, 20.363], [6.335, 0.818, 18.045], [1.305, 3.035, 20.09], [4.7, 2.317, 24.01], [8.02, 10.249, 18.798], [1.005, 1.925, 18.314], [2.953, 8.862, 24.387], [8.782, 9.372, 17.078], [6.458, 4.559, 20.831], [1.201, 6.095, 22.619], [6.451, 6.421, 24.431], [9.661, 5.068, 20.708], [6.45, 4.98, 22.906], [1.2, 3.567, 22.425], [-0.545, 9.571, 20.771], [4.703, 3.564, 22.423], [2.949, 10.229, 22.911], [3.618, 7.109, 17.663], [8.2, 8.814, 22.425], [6.508, 4.068, 17.556], [-0.549, 6.421, 24.434], [4.698, 0.843, 22.622], [6.45, 1.172, 24.432], [-0.14, 0.332, 16.972], [-0.566, 5.942, 18.889], [4.452, 4.557, 18.594], [8.199, 2.318, 24.007], [2.951, 3.612, 24.381], [4.955, 9.856, 18.27], [1.202, 7.566, 24.011], [1.2, 0.844, 22.621], [-0.551, 1.172, 24.434], [2.952, 6.419, 24.432], [5.51, 2.314, 16.948], [1.03, 7.162, 19.286], [1.246, 4.646, 18.842], [-0.55, 10.231, 22.91], [2.95, 4.98, 22.906], [8.08, 8.898, 20.239], [7.284, 8.241, 16.517], [4.669, 3.52, 20.297], [2.839, 6.044, 19.202], [6.15, 7.825, 19.404], [3.073, 4.804, 20.808], [3.624, 10.409, 14.135], [4.701, 7.567, 24.007], [1.2, 2.317, 24.009], [-0.551, 8.862, 24.385], [4.693, 9.049, 20.29], [2.975, 10.071, 20.801], [7.515, 3.797, 15.88], [8.2, 0.841, 22.619], [1.366, 8.912, 20.305], [4.698, 8.815, 22.423], [5.552, 7.779, 17.416], [4.807, 8.47, 15.467], [4.701, 6.092, 22.617], [8.327, 4.453, 18.506], [6.447, 8.863, 24.382], [3.142, 2.271, 20.152], [6.45, 3.614, 24.384], [6.582, 2.474, 19.31], [-0.553, 3.614, 24.381], [-0.55, 4.982, 22.907], [8.201, 7.567, 24.01], [8.201, 6.094, 22.62], [8.953, 7.748, 18.782], [8.259, 3.505, 20.345], [7.454, 6.236, 14.836], [0.744, 5.297, 12.421], [0.608, 4.994, 13.763], [7.537, 0.446, 16.471], [7.191, 2.765, 10.943], [1.266, 10.035, 18.651], [3.237, 7.618, 20.353], [10.001, 2.976, 16.273], [6.407, 1.784, 14.567], [3.465, 5.057, 15.856], [2.256, 9.194, 16.282], [0.683, 0.635, 18.048], [5.977, 5.869, 16.87], [1.746, 6.83, 15.514], [6.41, 10.044, 20.823], [2.472, 1.802, 12.848], [1.238, 7.159, 10.62]]}, "run_times": ["melt and quench of 2 cells with the learned potential PET-MAD, 64 runs (161 atoms): 2,412 to 5,776 s each on 4 vCPUs (AMD EPYC, Intel Xeon).", "r²SCAN relaxation, 127 runs (161 atoms): 145 to 1,361 s each on 16 vCPUs (AMD EPYC, Intel Xeon).", "HSE06 single point, 4 runs (161 atoms): 415 to 1,049 s each on 16 vCPUs (AMD EPYC, Intel Xeon)."]}